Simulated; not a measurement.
{"formula": "RhIrO4", "space_group": "I4_1md", "property": "Mössbauer parameters", "of": {"nucleus": "193Ir"}, "method": {"name": "r²SCAN", "program": "dft", "known_error": "These runs use's own PAW data, which differ from the ground state's."}, "notes": ["Spin–orbit coupling is left out, which can move the gradients at and beside Ir. In our tests it moved some heavy elements' by next to nothing, and Bi's in Bi₂Se₃ by over half."], "values": {"sites": {"Ir": {"isomer_shift_mm_per_s": -0.57, "quadrupole_splitting_mm_per_s": -3.15, "Vzz_1e21_V_per_m2": -20.4, "asymmetry": 0.12, "Vzz_axis": "along c"}}}, "structure": {"cell": {"a": 6.35, "c": 6.245}, "sites": [["Rh", "4a", 0, 0, 0], ["Ir", "4a", 0, 0, 0.498], ["O", "8b", 0, 0.1911, 0.2505], ["O", "8b", 0, 0.1942, 0.7473]], "relaxed_in": "r²SCAN", "starting_structure": "a calculated one from the Open Quantum Materials Database"}, "ground_state": {"method": "r²SCAN", "program": "dft", "energy_above_hull_meV_per_atom": 6, "magnetic_order": "none"}, "notes_on_the_results": {"notes": ["The parameters are for atoms at rest. Velocities are for the γ ray of 73 keV. The splitting has the sign of eQVzz, for the ground level's tabulated quadrupole moment Q of +751 mb (Stone, IAEA, INDC(NDS)-0833, 2021).", "By Löwdin's projections in the DFT code, Ir's d orbitals hold 6.94 electrons, and dxy + dx²−y² − (dxz + dyz)/2 − dz² is −0.07, with z along the axis of Vzz. These counts move charge from anions to cations, so they compare only between sites with like neighbours, and to about 0.03 electron. A positive imbalance makes Vzz more positive, but uneven p orbitals, which aren't counted, often outweigh it.", "The isomer shift is against Ir metal, from the density at the nucleus by a straight line that is fitted to the measured shifts of 7 sites. So few sites make the known error itself unsure, and five of them are complex ions, which we calculated in salts of our own choice.", "The remaining notes are on the crystal's structure and ground state.", "The crystal lies 6 meV per atom above another structure of this formula, one from OQMD in space group Cmmm."]}, "run_times": {"this_property": ["r²SCAN single point with electric field gradients (12 atoms, 1,372 k-points): 74 s on 4 vCPUs (Intel Xeon).", "r²SCAN single point with electric field gradients on a coarser k-mesh as a check (12 atoms, 9×9×9 k-mesh): 42 s on 4 vCPUs (Intel Xeon).", "r²SCAN single point (12 atoms, 9×9×9 k-mesh): 32 s on 4 vCPUs (AMD EPYC).", "Together these used 9.9 vCPU-minutes."]}}